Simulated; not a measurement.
{"material": "amorphous SiO₂/largely crystalline HfO₂ with an oxide layer of Ta, at 10.9×10¹⁴ cations/cm²", "family": "thinner and thicker dipole layers between amorphous silica and largely crystalline hafnia", "design": {"dopant": "Ta", "codopant": null, "share": 50, "cations": 12}, "added_cations_1e14_per_cm2": {"Ta": 10.88}, "method": "Learned potentials made this structure. NEP89 quenched the two films, and PET-MAD relaxed them, and then, with every mass set to 25 u, melted the middle of the stack at 5000 K, held it at 3200 K for 4.5 ps, cooled it to 1400 K in 9 ps and then to 100 K, and relaxed it. r²SCAN at 500 eV (PAW, Γ point, dipole correction) then relaxed it for up to 12 steps, towards 0.12 eV/Å. Atoms tagged 0 stayed where the potentials put them, and those tagged 2 moved as one body. The undoped stacks' and crystalline oxides' values were calculated beforehand in the DFT code, with the same PAW files. A threshold shift is the vacuum step of a blank, which is the same stack with a layer of HfO₂, less this stack's. The blank's layer has as many cations as this one. What HSE06 adds to the blank is taken from a blank with eight. No cell was tested for whether bonds still join the silica to the hafnia.", "check_against_measurements": "At this dose the method failed its check. With La, Al and Y, mean shifts from the blank were 0.37 V off, where predicting no shift gives 0.29, though the three came out in the measured order. From the stack with no layer, which wasn't the check's zero, they were 0.20 V off. The measured values were interpolated or scaled from other doses, and the other elements and quantities are unchecked at this one. Measured with Ta alone, in other stacks: about +0.1 V from a cap of unknown dose (Sato et al., VLSI Symposium 2008).", "limits": "There is no silicon channel, gate metal or fixed charge, and the layer was put at the interface by hand. The potentials have no explicit long-range electrostatics. PET-MAD's energies favour large dipoles more than r²SCAN's do, so it probably exaggerates differences between layers. The slab's free faces can set its gap. The melt's height is fixed by an assumed volume for each oxide, which the added thickness mostly repeats.", "note": "This is one small glass. Its step scatters from glass to glass by 0.6 to 1.2 V, depending on the layer, so only the mean of many is a prediction. A state's shares are as the DFT code divides it among the atoms, and another division would give other shares.", "zero_of_the_shifts": "The blank only adds HfO₂ to HfO₂, which should shift nothing, yet its vacuum step lies 0.41 ± 0.05 V from that of the stack with no layer, for an unknown cause. So the zero of these shifts is unsure by about that much, and those from the blank were mostly more negative than the measured ones. This layer's mean shift is negative from the blank and positive from the stack with no layer, so the calculation doesn't show which way it moves a threshold.", "threshold_shift_of_all_cells_V": {"mean": -0.365, "standard_error": 0.061, "cells": 128, "mean_from_the_stack_with_no_layer": 0.045}, "r2SCAN": {"vacuum_step_hafnia_less_silica_eV": -0.352, "slab_gap_eV": 3.564, "highest_filled_state_shares": {"O": 0.94, "Si": 0.0, "Hf": 0.04, "Ta": 0.02}, "lowest_empty_state_shares": {"O": 0.35, "Si": 0.0, "Hf": 0.06, "Ta": 0.58}, "threshold_shift_V": -1.005, "largest_force_left_eV_per_angstrom": 0.103, "dopants": {"Ta": {"effective_coordination_number": 5.03, "oxygen_bond_angstrom": 1.931, "share_of_its_oxygens_on_Si": 0.23, "share_of_its_oxygens_on_Hf": 0.56}}, "Si_O_Si_bridges": 42, "oxygens_on_one_Si": 12, "O_O_bonds": 0}, "structure_from_the_learned_potentials": {"cell_angstrom": [10.5, 10.5, 31.0], "elements": "O Si O Si O O O Si Si Si Si O O O O O O O Si O O O O O O O O Si Si O O O Si Si Si Si O O O O O Si O Si Si O O Si O O O Si Si Si O O Si O O O O O O O O O O Si Si O O Si O O O O Hf O Hf O Hf O O O O O O O Hf O O O O Hf O Hf Hf Hf Hf Hf O O O O O O O O Hf Hf O O O O O O O O Hf Hf O O Hf O Hf O O Hf O Hf O Hf O O Hf O Hf O Hf Hf O Hf O O Ta O O O Ta Ta O O Ta O O O O O O O Ta O O O Ta Ta O O O O O O O Ta O Ta O O O O Ta Ta O O Ta O", "tags": "111000110111011110001100110111010010110011110001111000000001000001000001122112111111121221121221221122221211112111222112122222222112112122121122111111111111111111111111111111111111111111", "positions_angstrom": [[3.356, 1.072, 13.698], [2.563, 2.228, 14.536], [6.985, 2.371, 9.953], [8.991, 2.382, 6.231], [5.299, 9.043, 7.13], [9.316, 6.219, 5.145], [1.413, 1.716, 15.588], [1.409, 2.443, 9.528], [4.609, 7.704, 7.713], [1.738, 4.661, 12.952], [6.009, 2.068, 11.213], [4.941, 9.615, 13.212], [9.418, 9.768, 7.492], [0.16, 0.035, 11.818], [6.979, 5.916, 9.723], [1.732, 3.147, 13.484], [4.131, 5.029, 9.702], [3.86, 3.095, 8.018], [1.38, 1.75, 6.59], [6.755, 5.609, 5.137], [8.618, 6.3, 14.177], [4.842, 7.611, 9.311], [10.026, 8.776, 5.144], [5.055, 3.831, 5.878], [5.326, 6.12, 11.619], [2.433, 1.638, 10.478], [8.08, 2.36, 7.584], [4.454, 4.812, 11.298], [9.96, 4.243, 10.826], [8.389, 9.63, 11.606], [10.437, 7.407, 7.342], [0.511, 4.879, 11.894], [5.292, 5.45, 5.811], [2.692, 6.386, 6.162], [3.531, 0.475, 10.17], [8.342, 5.941, 8.77], [6.344, 8.356, 11.221], [9.557, 5.285, 9.635], [0.071, 2.704, 6.503], [8.96, 0.892, 5.526], [1.831, 3.99, 9.356], [10.43, 10.226, 13.43], [3.117, 4.888, 12.158], [9.576, 10.1, 10.667], [9.948, 10.167, 5.994], [8.339, 5.241, 7.33], [8.464, 3.611, 5.312], [7.705, 1.405, 8.864], [8.962, 0.699, 9.632], [9.867, 8.751, 13.845], [6.944, 7.525, 15.97], [4.161, 2.634, 6.496], [5.199, 0.071, 7.645], [8.218, 5.172, 5.711], [0.951, 0.298, 5.991], [2.693, 2.35, 5.824], [10.4, 7.28, 5.712], [2.547, 5.174, 7.255], [3.906, 0.121, 8.623], [10.221, 8.892, 9.756], [8.208, 7.57, 8.611], [5.4, 6.366, 7.178], [3.919, 6.022, 5.127], [6.625, 0.3, 8.352], [1.715, 1.569, 8.153], [4.933, 0.943, 10.787], [4.995, 1.237, 6.519], [9.597, 8.398, 8.342], [3.162, 4.442, 8.583], [3.12, 7.67, 7.056], [1.366, 6.71, 5.31], [5.936, 7.023, 10.398], [1.006, 9.856, 18.482], [1.799, 9.768, 25.868], [1.8, 6.27, 25.873], [1.973, 8.498, 16.081], [4.46, 4.352, 21.554], [1.797, 2.768, 25.869], [6.729, 9.629, 20.772], [8.22, 9.665, 22.16], [4.239, 1.136, 21.627], [8.081, 6.288, 21.77], [2.883, 9.564, 21.812], [2.871, 5.939, 21.996], [0.329, 9.853, 22.059], [4.204, 4.521, 23.859], [4.412, 6.629, 15.413], [9.453, 4.526, 23.858], [2.949, 8.019, 25.444], [5.424, 10.039, 22.257], [2.466, 7.941, 19.999], [9.457, 8.018, 23.859], [5.656, 0.662, 19.939], [2.946, 1.019, 25.441], [6.724, 1.021, 24.055], [6.972, 1.264, 18.43], [0.363, 9.768, 24.339], [5.614, 6.27, 24.343], [3.806, 7.699, 21.808], [9.33, 7.912, 21.71], [9.45, 1.025, 23.856], [1.479, 4.521, 24.054], [9.49, 9.772, 25.807], [9.488, 2.773, 25.809], [8.328, 0.211, 19.903], [9.492, 6.27, 25.815], [1.789, 2.679, 18.432], [6.7, 4.536, 20.804], [5.677, 3.073, 15.817], [1.326, 4.603, 21.579], [6.728, 4.522, 24.053], [5.389, 8.059, 20.531], [9.428, 8.287, 16.688], [0.024, 2.996, 22.279], [4.2, 1.02, 23.859], [7.051, 6.27, 25.872], [4.241, 9.771, 25.817], [4.46, 5.68, 19.832], [8.618, 4.224, 21.847], [8.195, 1.021, 25.44], [1.411, 10.146, 14.058], [4.241, 6.268, 25.812], [8.2, 8.019, 25.443], [1.484, 8.02, 24.053], [2.946, 4.518, 25.443], [7.047, 2.772, 25.87], [6.731, 8.019, 24.055], [5.61, 2.771, 24.343], [7.05, 9.769, 25.869], [9.309, 0.967, 21.7], [9.961, 4.273, 20.222], [5.612, 9.769, 24.344], [5.354, 2.666, 22.294], [10.338, 8.521, 20.039], [0.361, 2.771, 24.34], [7.988, 2.39, 21.836], [8.198, 4.521, 25.442], [1.475, 1.02, 24.052], [9.311, 9.47, 18.378], [0.363, 6.271, 24.343], [9.958, 0.495, 16.961], [1.539, 10.358, 16.572], [4.206, 8.026, 23.862], [4.237, 2.77, 25.811], [6.574, 6.418, 20.412], [5.255, 2.071, 17.551], [6.696, 3.927, 14.176], [6.761, 1.217, 12.39], [9.486, 1.99, 15.806], [1.49, 9.679, 20.431], [9.475, 3.542, 14.509], [2.834, 0.679, 20.024], [8.56, 8.018, 15.049], [3.794, 3.03, 15.249], [0.15, 6.253, 22.214], [4.394, 7.465, 17.947], [2.759, 3.225, 21.851], [7.887, 8.026, 20.101], [7.402, 9.276, 14.144], [9.574, 0.862, 14.203], [6.703, 9.758, 12.5], [7.468, 10.04, 17.707], [4.296, 2.858, 19.967], [5.706, 4.719, 16.752], [2.609, 6.925, 15.294], [2.925, 6.417, 18.873], [1.612, 5.672, 14.215], [6.819, 6.298, 18.54], [0.116, 1.334, 20.095], [10.461, 2.786, 10.241], [8.456, 2.531, 18.844], [1.833, 5.133, 19.682], [2.842, 8.006, 13.627], [3.09, 9.751, 13.028], [7.626, 2.072, 16.208], [10.293, 2.874, 18.96], [10.139, 3.262, 17.072], [5.394, 6.258, 22.22], [8.604, 4.086, 11.762], [5.271, 3.445, 11.608], [5.713, 6.59, 16.982], [3.428, 1.868, 18.611], [3.011, 9.75, 11.124], [3.226, 0.458, 17.297], [8.3, 4.537, 13.581], [2.326, 6.077, 17.107]]}, "structure_after_r2SCAN": {"cell_angstrom": [10.5, 10.5, 31.0], "elements": "O Si O Si O O O Si Si Si Si O O O O O O O Si O O O O O O O O Si Si O O O Si Si Si Si O O O O O Si O Si Si O O Si O O O Si Si Si O O Si O O O O O O O O O O Si Si O O Si O O O O Hf O Hf O Hf O O O O O O O Hf O O O O Hf O Hf Hf Hf Hf Hf O O O O O O O O Hf Hf O O O O O O O O Hf Hf O O Hf O Hf O O Hf O Hf O Hf O O Hf O Hf O Hf Hf O Hf O O Ta O O O Ta Ta O O Ta O O O O O O O Ta O O O Ta Ta O O O O O O O Ta O Ta O O O O Ta Ta O O Ta O", "tags": "111000110111011110001100110111010010110011110001111000000001000001000001122112111111121221121221221122221211112111222112122222222112112122121122111111111111111111111111111111111111111111", "positions_angstrom": [[3.203, 0.768, 13.372], [2.587, 1.994, 14.234], [6.975, 2.244, 10.046], [8.991, 2.382, 6.231], [5.299, 9.043, 7.13], [9.316, 6.219, 5.145], [1.42, 1.503, 15.275], [1.448, 2.412, 9.537], [4.609, 7.704, 7.713], [1.722, 4.526, 12.835], [5.942, 1.99, 11.28], [4.88, 9.349, 13.122], [9.418, 9.768, 7.492], [0.173, 0.006, 11.714], [6.986, 5.866, 9.698], [1.82, 2.965, 13.185], [4.167, 5.059, 9.641], [3.86, 3.095, 8.018], [1.38, 1.75, 6.59], [6.755, 5.609, 5.137], [8.824, 6.116, 13.967], [4.883, 7.624, 9.313], [10.026, 8.776, 5.144], [5.055, 3.831, 5.878], [5.335, 6.066, 11.593], [2.469, 1.587, 10.473], [8.08, 2.36, 7.584], [4.429, 4.794, 11.241], [9.941, 4.19, 10.734], [8.235, 9.979, 11.467], [10.437, 7.407, 7.342], [0.427, 4.794, 11.873], [5.292, 5.45, 5.811], [2.692, 6.386, 6.162], [3.529, 0.394, 10.172], [8.342, 5.941, 8.77], [6.508, 8.247, 11.223], [9.593, 5.286, 9.579], [0.071, 2.704, 6.503], [8.96, 0.892, 5.526], [1.871, 3.965, 9.392], [10.413, 9.977, 13.252], [3.05, 4.907, 12.014], [9.538, 10.177, 10.587], [9.948, 10.167, 5.994], [8.339, 5.241, 7.33], [8.464, 3.611, 5.312], [7.703, 1.405, 8.863], [9.06, 0.76, 9.478], [9.746, 8.508, 13.33], [7.131, 7.163, 15.713], [4.161, 2.634, 6.496], [5.199, 0.071, 7.645], [8.218, 5.172, 5.711], [0.951, 0.298, 5.991], [2.693, 2.35, 5.824], [10.4, 7.28, 5.712], [2.547, 5.174, 7.255], [3.906, 0.121, 8.623], [10.153, 8.887, 9.773], [8.208, 7.57, 8.611], [5.4, 6.366, 7.178], [3.919, 6.022, 5.127], [6.625, 0.3, 8.352], [1.715, 1.569, 8.153], [4.953, 0.779, 10.82], [4.995, 1.237, 6.519], [9.597, 8.398, 8.342], [3.162, 4.442, 8.583], [3.12, 7.67, 7.056], [1.366, 6.71, 5.31], [5.966, 6.978, 10.39], [1.218, 9.443, 18.104], [1.924, 9.414, 25.507], [1.925, 5.917, 25.511], [2.422, 8.304, 15.793], [4.624, 4.012, 21.187], [1.922, 2.414, 25.507], [6.851, 9.281, 20.411], [8.331, 9.315, 21.808], [4.38, 0.78, 21.283], [8.225, 5.938, 21.413], [2.986, 9.263, 21.464], [3.015, 5.608, 21.64], [0.434, 9.477, 21.762], [4.329, 4.167, 23.497], [4.59, 6.267, 15.022], [9.578, 4.172, 23.496], [3.075, 7.665, 25.082], [5.538, 9.673, 21.89], [2.599, 7.625, 19.669], [9.582, 7.664, 23.498], [5.803, 0.33, 19.568], [3.071, 0.665, 25.08], [6.85, 0.667, 23.694], [7.15, 0.937, 18.077], [0.489, 9.415, 23.978], [5.74, 5.916, 23.982], [3.941, 7.373, 21.451], [9.469, 7.563, 21.363], [9.575, 0.671, 23.495], [1.604, 4.167, 23.693], [9.615, 9.419, 25.446], [9.613, 2.419, 25.447], [8.463, -0.138, 19.561], [9.617, 5.916, 25.453], [1.957, 2.296, 18.145], [6.85, 4.192, 20.454], [5.773, 2.764, 15.51], [1.49, 4.246, 21.238], [6.854, 4.168, 23.691], [5.526, 7.72, 20.174], [9.714, 8.224, 16.248], [0.177, 2.628, 21.916], [4.325, 0.666, 23.497], [7.176, 5.916, 25.51], [4.366, 9.417, 25.455], [4.614, 5.388, 19.502], [8.774, 3.874, 21.486], [8.321, 0.667, 25.079], [1.355, 9.733, 13.948], [4.366, 5.914, 25.45], [8.325, 7.666, 25.081], [1.609, 7.666, 23.691], [3.071, 4.164, 25.081], [7.173, 2.418, 25.508], [6.856, 7.665, 23.693], [5.736, 2.418, 23.981], [7.175, 9.415, 25.508], [9.44, 0.601, 21.37], [10.169, 3.873, 19.877], [5.737, 9.415, 23.982], [5.49, 2.303, 21.92], [10.469, 8.235, 19.706], [0.486, 2.417, 23.978], [8.146, 2.046, 21.513], [8.323, 4.167, 25.081], [1.6, 0.666, 23.69], [9.507, 9.234, 18.088], [0.488, 5.917, 23.981], [10.155, 0.436, 16.921], [1.661, 10.082, 16.239], [4.331, 7.672, 23.5], [4.363, 2.416, 25.45], [6.725, 6.077, 20.057], [5.431, 1.684, 17.187], [6.853, 3.841, 14.066], [6.547, 1.233, 12.594], [9.648, 1.823, 15.608], [1.589, 9.435, 20.099], [9.645, 3.281, 14.259], [3.062, 0.308, 19.628], [8.635, 7.853, 14.784], [3.899, 2.691, 14.903], [0.276, 5.896, 21.844], [4.559, 7.134, 17.593], [2.92, 2.865, 21.456], [8.022, 7.678, 19.755], [7.39, 9.173, 14.056], [9.587, 0.534, 14.139], [6.633, 9.722, 12.48], [7.66, 9.727, 17.332], [4.477, 2.604, 19.551], [5.61, 4.337, 16.555], [2.797, 6.644, 15.059], [3.052, 6.104, 18.579], [1.597, 5.412, 14.164], [6.978, 5.911, 18.187], [0.37, 0.791, 19.81], [10.48, 2.746, 10.179], [8.657, 2.143, 18.609], [1.993, 4.793, 19.34], [2.812, 7.611, 13.269], [3.034, 9.4, 12.842], [7.784, 1.871, 15.991], [10.489, 2.468, 18.637], [10.293, 3.128, 16.86], [5.537, 5.922, 21.86], [8.551, 3.968, 11.576], [5.148, 3.369, 11.538], [5.83, 6.208, 16.665], [3.633, 1.528, 18.264], [2.969, 9.578, 10.948], [3.352, 0.245, 16.825], [8.461, 4.369, 13.426], [2.434, 5.807, 16.814]]}, "run_times": ["melt and quench of 2 cells with the learned potential PET-MAD, 64 runs (186 atoms): 2,757 to 5,511 s each on 4 vCPUs (AMD EPYC, Intel Xeon).", "r²SCAN relaxation, 128 runs (186 atoms): 140 to 1,916 s each on 16 vCPUs (AMD EPYC, Intel Xeon).", "HSE06 single point, 4 runs (186 atoms): 699 to 1,373 s each on 16 vCPUs (AMD EPYC, Intel Xeon)."]}